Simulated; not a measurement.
{"formula": "CsYCdF6", "space_group": "Imma", "property": "effective masses", "method": {"name": "r²SCAN without spin–orbit coupling or phonons, as the bare bands' conductivity masses, averaged over each edge's carriers at 300 K", "program": "The DFT code and BoltzTraP2 26.3.1", "known_error": "In our tests against HSE06 with spin–orbit coupling, r²SCAN's mean masses were 8% off for the electrons of 12 semiconductors and 13% off for the holes of nine, which were mostly too light."}, "notes": ["A carrier's mass is the harmonic mean over directions.", "The distance to the next band is the least at one k-point, among the states within 0.1 eV of the edge.", "Coordinates of k are in the reciprocal axes of the conventional cell.", "The remaining notes are on the crystal's structure and ground state.", "The gap of a halide in r²SCAN is typically 25 to 35% too narrow, by our tests."], "structure": {"cell": {"a": 7.938, "b": 8.24, "c": 11.685}, "sites": [["Cs", "4e", 0, 0.25, 0.5712], ["Y", "4a", 0, 0, 0], ["Cd", "4c", 0.25, 0.25, 0.25], ["F", "4e", 0, 0.25, 0.3231], ["F", "4e", 0, 0.25, 0.9366], ["F", "16j", 0.2012, 0.0574, 0.1174]], "relaxed_in": "r²SCAN", "starting_structure": "a calculated one from the Alexandria database"}, "values": {"electron_mass_mₑ": 0.6, "electron_masses_by_direction_mₑ": {"along a": 0.56, "along c": 0.59, "along b": 0.65}, "electron_density_of_states_mass_mₑ": 0.59, "effective_density_of_conduction_states_at_300_K_per_cm3": 1.1e+19, "conduction_bottom_at": "Γ", "distance_to_the_next_conduction_band_eV": 2.24, "hole_mass_mₑ": 2.8, "hole_masses_by_direction_mₑ": {"along a": 1.0, "along c": 15, "along b": 24}, "hole_density_of_states_mass_mₑ": 4.3, "effective_density_of_valence_states_at_300_K_per_cm3": 2.2e+20, "valence_top_at": "zone-boundary point k = (0, 0, 1)", "distance_to_the_next_valence_band_eV": 0.54}, "ground_state": {"method": "r²SCAN", "program": "dft", "energy_above_hull_meV_per_atom": 92, "magnetic_order": "none"}, "run_times": {"this_property": ["r²SCAN single point with band energies, 5 runs (18 atoms, 3×3×3 k-mesh): from 6 s (bands at 30 k-points) to 36 s (bands at 320 k-points) on 16 vCPUs (Intel Xeon), summing to 98 s.", "BoltzTraP2, band interpolation and Boltzmann transport (18 atoms, 3 bands, 319 irreducible k-points): 4 s on 4 vCPUs (AMD EPYC).", "Together these used 26 vCPU-minutes."]}}